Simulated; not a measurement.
{"formula": "SrHfO3", "space_group": "Pnma", "property": "quasiparticle band gap", "method": {"name": "G₀W₀ from r²SCAN, without phonons or spin–orbit coupling, but for the values that name the coupling", "program": "dft", "known_error": "In our tests on 47 oxides of early transition metals, G₀W₀ from r²SCAN was nearly always too wide: by 0.3 eV on average against ten band gaps, and by 1.2 against 37 edges of absorption. With Ti, V or Cr that is probably partly because our basis is incomplete."}, "notes": ["For the gap with spin–orbit coupling, each band edge is moved as the coupling moves it in r²SCAN.", "Excitons absorb light below this gap: by some tens of meV in a covalent semiconductor, by up to several tenths of an eV in an oxide, and by 1 to 4 eV where molecular ions or separate groups, such as NO₂⁻ or VO₄³⁻, hold them.", "The DFT code gives the quasiparticle levels, and our own scripts extrapolate them in plane waves and k-points and interpolate them onto a denser mesh of k-points.", "Coordinates of k are in the reciprocal axes of the conventional cell."], "caution": "Some of these results are doubtful; see the notes after them.", "structure": {"cell": {"a": 5.798, "b": 8.164, "c": 5.768}, "sites": [["Sr", "4c", 0.0264, 0.25, 0.4943], ["Hf", "4a", 0, 0, 0], ["O", "4c", 0.4849, 0.25, 0.5694], ["O", "8d", 0.2176, 0.5365, 0.7175]], "relaxed_in": "r²SCAN", "starting_structure": "a calculated one from the Materials Project"}, "values": {"band_gap_eV": 6.54, "gap_type": "indirect, but nearly direct", "valence_top_at": "zone-boundary point k = (0.5, 0, 0.5)", "conduction_bottom_at": "Γ", "least_direct_gap_eV": 6.58, "least_direct_gap_at": "Γ", "numerical_error_eV": 0.09, "quasiparticle_weight_at_valence_top": 0.77, "quasiparticle_weight_at_conduction_bottom": 0.83, "gap_between_the_same_states_in_r²SCAN_eV": 4.81, "gap_between_the_same_states_with_bare_exchange_eV": 14.8, "band_gap_with_spin_orbit_eV": 6.47, "gap_type_with_spin_orbit": "direct, or nearly so", "valence_top_with_spin_orbit_at": "Γ", "least_direct_gap_with_spin_orbit_eV": 6.47}, "measured": ["Measured on SrHfO3 (Pnma): band gap 6.1 eV (film, spectroscopic ellipsometry)."], "ground_state": {"method": "r²SCAN", "program": "dft", "energy_above_hull_meV_per_atom": 0, "band_gap_eV": 4.78, "band_gap_with_spin_orbit_eV": 4.67, "magnetic_order": "none"}, "notes_on_the_results": {"notes": ["Other k-points, in another valley or along a flat band, lie so near an edge in energy that whether the gap is direct is too close to tell. Taken at face value, the valence band is 0.04 eV lower at Γ than at the zone-boundary point k = (0.5, 0, 0.5).", "In r²SCAN the valence-band top is at Γ, where G₀W₀'s band is too near its own top to tell which is higher.", "On 27 k-points, with the screening and the empty bands cut off at 100 eV, G₀W₀'s gap is an unconverged 6.12 eV. Extrapolating the mesh, from 8 and 27 points, changes that by 0.00 eV. Extrapolating the basis, by runs with harder PAW files and cutoffs of up to 260 eV on a coarser mesh, and by a remainder that is fitted to higher cutoffs in small cells, changes it by +0.42 eV. An edge lies between the mesh's points, where the correction is interpolated. The numerical error is about ±0.09 eV, mostly from the basis."]}, "run_times": {"this_property": ["G₀W₀@r²SCAN quasiparticle energies with their ground state, 4 runs (20 atoms): from 12 s (2 k-points, 728 bands, 100 eV screening cutoff) to 49 s (2 k-points, 1,422 bands, 165 eV screening cutoff) on 4 vCPUs (AMD EPYC), summing to 2.0 min.", "G₀W₀@r²SCAN quasiparticle energies with their ground state, 2 runs (20 atoms): 21 s (3×3×3 k-mesh, 728 bands, 100 eV screening cutoff) and 39 s (2 k-points, 2,707 bands, 260 eV screening cutoff) on 16 vCPUs (AMD EPYC).", "r²SCAN single point with band energies (20 atoms, 36 k-points, bands at 8 k-points): 27 s on 4 vCPUs (AMD EPYC 7R43).", "r²SCAN+SOC single point with band energies (20 atoms, 36 k-points, with a search for the band edges over many further k-points): 23 s on 16 vCPUs (AMD EPYC).", "Together these used 32 vCPU-minutes."]}}